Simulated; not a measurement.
{"formula": "Sr6SnO8", "space_group": "Fm-3m", "property": "point defect", "of": {"defect": "Sn on Sr's site"}, "method": {"name": "DD-RSH-CAM supercell at one k-point, with the atoms held where r²SCAN left them after a search in PBEsol, and corrected for its size", "program": "VASP 6.6.1, with our DFT code for the band gap and the permittivities, and pydefect 0.10.1 for the correction"}, "notes": ["Charges from +2 to 0 were calculated, in a supercell of 60 atoms whose images lie 10.1 Å apart. There, at one mean-value k-point, away from Γ, VASP relaxed eleven defect structures with PBEsol, and then, with r²SCAN, the best at each charge that the defect held. A relaxation stops, often at its first step in the second functional, once it is predicted to gain under 4 meV more in the first or 8 meV in the second, and that gain is counted. One that runs out of steps may have up to 50 meV left. The size correction (after Kumagai and Oba) uses a static permittivity of 12.1.", "VASP then ran DD-RSH-CAM on three of the defect's structures and on the perfect cell, with the atoms held. Those are the states that were stable in r²SCAN or might become so, and the hybrid hasn't tested any other charge. The valence-band top is the perfect cell's highest level, moved by r²SCAN's step from its k-point to the true top, and the gap of 5.7 eV is DD-RSH-CAM's by our DFT code. These values leave out spin–orbit coupling, which hardly changes the ground state's gap. DD-RSH-CAM's share of exact exchange falls from 100% at short range to 30% at long range, which is the inverse of the crystal's electronic permittivity, and is half way between at 0.4 Å.", "Only the nearest neighbours are listed, so longer bonds may be left out.", "In our tests on nine oxides of Zn, Cd or main-group metals, DD-RSH-CAM's gap was always wider than the measured one, by 0.7 eV on average. So this gap may be too wide, and levels may lie nearer one edge or both than is given.", "The remaining notes are on the crystal's structure and ground state.", "The gap in r²SCAN is typically 20 to 30% too narrow, by our tests."], "caution": "Some of these results are doubtful; see the notes after them.", "structure": {"cell": {"a": 10.135}, "sites": [["Sr", "24d", 0, 0.25, 0.25], ["Sn", "4a", 0, 0, 0], ["O", "8c", 0.25, 0.25, 0.25], ["O", "24e", 0.2105, 0, 0]], "relaxed_in": "r²SCAN", "starting_structure": "a calculated one, made by putting other elements into a structure from the Materials Project or the Crystallography Open Database and relaxing it with the learned potential PET-OMat"}, "values": {"host_band_gap_eV": 5.69, "stable_charges": [2, 0], "further_charges_may_be_stable": true, "transition_levels": [{"charges": "+2/0", "above_valence_band_eV": 3.66, "below_conduction_band_eV": 2.03}]}, "ground_state": {"method": "r²SCAN", "program": "our DFT code", "energy_above_hull_meV_per_atom": 31, "magnetic_order": "none"}, "notes_on_the_results": {"notes": ["As the Fermi level rises through the gap, the defect's charge goes from +2 to 0. (+2/0) lies 3.66 eV above the valence-band top and 2.03 eV below the conduction-band bottom. It takes more than one electron at once (negative U), and there the charge +1 lies 0.67 eV higher. No negative state was found to be stable in the gap.", "Counting from the valence-band top, the study from r²SCAN's energies, in HSE06's gap of 4.0 eV, has (+2/0) at 2.61 eV. That puts (+2/0) 1.36 eV below HSE06's conduction-band bottom.", "At a charge of +2, it has 6 O at 2.16 to 2.20 Å, where Sr had 6 O at 2.53 to 2.57 Å. At a charge of 0, it has 3 O at 2.18 to 2.28 Å, where Sr had 6 O at 2.53 to 2.57 Å (of which 3 O are now 2.88 to 3.07 Å away), and lies 0.4 Å off the site.", "No run was made at a negative charge, since the search stops where PBEsol shows no level of the defect's own for more electrons, so such a state isn't ruled out."], "on_the_method": {"known_error": "This sort of defect wasn't checked systematically, but donors' levels deeper than 0.1 eV were 0.4 eV from measured ones on average, and anion vacancies' 0.2 eV."}}, "run_times": {"this_property": ["Our DFT code, r²SCAN DFPT permittivity and Born charges with their ground state (15 atoms, 4×4×4 k-mesh, further k-points of its own for the field's response): 12 s on 16 vCPUs (AMD EPYC).", "Our DFT code, RPA@r²SCAN dielectric matrix at one q-point with its ground state (15 atoms, 4 k-points, 1,086 empty bands, 150 eV screening cutoff): 27 s on 16 vCPUs (Intel Xeon).", "Our DFT code, DD-RSH-CAM single point (15 atoms, 4×4×4 k-mesh): 37 s on 16 vCPUs (Intel Xeon).", "Our DFT code, r²SCAN single point (15 atoms, 4×4×4 k-mesh): 11 s on 4 vCPUs (Intel Xeon 6975P-C).", "Our DFT code, HSE06 single point (15 atoms, 4×4×4 k-mesh): 19 s on 16 vCPUs (Intel Xeon 6975P-C).", "Our DFT code, r²SCAN single point with band energies (15 atoms, 4×4×4 k-mesh, bands at 4 k-points): 7 s on 4 vCPUs (Intel Xeon Platinum 8488C).", "Our DFT code, r²SCAN DFPT Γ-point phonons, permittivity and Born charges with their ground state (15 atoms, 4×4×4 k-mesh, further k-points of its own for the field's response): 35 s on 16 vCPUs (AMD EPYC).", "pydefect, finite-size charge corrections, 10 runs: 2 to 3 s each on 4 vCPUs (AMD EPYC), summing to 28 s.", "Its runs, timed or not, include those on the perfect crystal, and the semilocal search for the defect's structures."]}}